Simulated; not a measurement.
{"property": "core-level binding energies and their shifts (XPS)", "surface": "bare Cu(111)", "species": "GaCl (gallium monochloride), adsorbed whole. Its Ga is bonded to 3 Cu of the surface, in a hollow with no atom of the next layer beneath it.", "structure_from": "r²SCAN+rVV10 in our DFT code relaxed it, after a search with a learned potential. It's the lowest structure found in which the adsorbate stays whole, and its reactions, which may lead lower, weren't searched for. In that functional it lies at -1.88 eV from the clean slab and the free adsorbate.", "series": ["Core levels after adsorption of GaCl on the metals, nitrides and oxides that meet in selective deposition, changing the surface"], "slab": "The slab was cut from the bulk crystal, with 4 atomic layers. The lowest 2 are held at the bulk's places. Here its cell has 64 Cu, Ga and Cl in all, on 0.88 nm², which makes 1.14 of the added species per nm².", "definition": "A binding energy is the energy that takes one electron out of that atom's core shell, with the other electrons relaxed and the nuclei held, as in the main line of an X-ray photoelectron spectrum (XPS). It counts from the Fermi level. For a shift from a gas, the clean face's work function is added. A shift is this line less the other, so that a positive one is a higher binding energy. Its initial-state part is the change in the depth of the shell's Kohn–Sham level without a hole, and its final-state part is the rest, which is negative where the hole is better screened. Satellites, multiplets and vibrations are left out.", "method": "Plane-wave PAW DFT in VASP 6.6.1, in r²SCAN, RPBE and PBEsol, all on that one structure, with a cutoff of 450 eV, real-space projectors, Gaussian smearing of 0.15 eV, a shifted 4×4 mesh, and the Coulomb kernel cut off across the vacuum. The PAW files are Cu, Ga_d and Cl_GW. Each energy is the difference of two self-consistent total energies, with and without the hole (ΔSCF). The hole is spherical and has no spin, and the rest of the core is frozen. The runs have no spin. The electron goes to the Fermi level. Our own classical correction, for a charge and its mirror image with the calculated dipole, takes out the repulsion of the hole's periodic images. Charges are Bader's, from critic2, and count the hole's own. They're only a rough guide to a shift, since a hole makes its atom's basin swell, and the border between two atoms of one element moves easily. So a species' gain of Bader electrons overstates what the hole draws from the slab, most of all where its atom is bonded to the surface. A bond here is a distance within about 0.4 Å of the sum of two covalent radii.", "scale": "The calculation gives only differences, so each functional is made to match one measured line of each element, which no shift depends on: Ga 2p3/2 at 1116.4 eV from the Fermi level in gallium (as given by the X-Ray Data Booklet); Cl 2p3/2 at 207.39 eV in HCl gas (as given by Beach, 1985); Cu 2p3/2 at 932.7 eV from the Fermi level in copper (as given by the X-Ray Data Booklet).", "known_errors": "Our lab check was on faces of metals, clean and with atoms or small molecules. r²SCAN missed 19 measured shifts of the substrate's own top atoms by 0.07 eV on average, or 20% of their mean size (RPBE by 0.06 eV and PBEsol by 0.06 eV), and by 0.1 at most, and had the right sign in 15 of the 15 of 0.2 eV or more. It missed 34 binding energies by 0.20 eV on average, or 0.05% (RPBE by 0.26 eV and PBEsol by 0.27 eV), and by 0.7 at most. In a change of those from one species or surface to another it missed by 0.29 eV, or 23% of the changes' mean size. That met our own marks. It had no case like this one, with such a species on this sort of substrate, so these values' errors may be larger. The scale of Ga is set in a metallic crystal, and carries over to other materials less well. On such scales r²SCAN's binding energies of gases were off from measurements by -0.1 to +0.1 eV for Sn, -1.2 to -0.3 eV for Ti, -1.1 to -0.3 eV for Cr, +0.3 to +0.4 eV for Fe and +0.2 to +0.9 eV for Co (at most 0.3%), and no other element was tested. A distance between such a line and another element's has that error too, and shifts between like compounds should be surer. On the molecules by which we chose the PAW files, r²SCAN's shifts differed on average from those of all-electron PySCF, whose whole core relaxes, by 0.04 eV for Ga (2%; 4 molecules; 0.29 eV in the final-state part alone), 0.09 eV for Cl (3%; 7 molecules; 0.03 eV in the final-state part alone) and 0.09 eV for Cu (16%; 3 molecules; 0.10 eV in the final-state part alone). In tests on Al, Cu or Ru, a line moved by 0.02 eV on average and 0.07 at most with the holes twice as far apart, at the same coverage (6 holes, in PBEsol); by 0.01 eV on average and 0.02 at most with a finer k-mesh (6 holes, in PBEsol); by 0.04 eV on average and 0.14 at most with a cutoff of 600 eV and exact projectors (6 holes, in r²SCAN). At the top of a tall species the holes' distance moved one by 0.11 eV. No thicker slab of a metal was tested. No shift of a surface species from a free molecule was checked against measurements, and such a one also has the error of the face's vacuum level. The lines are for this coverage, and include the field of the species in the other cells. In three PBEsol tests outside metals, a quarter of the coverage moved a line by 0.14 to 0.37 eV, or 14 to 27% of the species' change to the vacuum level. A line also depends on its structure: bonds 0.02 Å shorter moved one molecule's Hf 4f by 0.22 eV.", "substrate": {"about": "Its own lines are of a hole in a supercell of 64 atoms of the bulk crystal, at the slab's calculated lattice. The scales' crystals have lattices of their own, so even a pure metal's line can differ a little from the one that sets its scale.", "binding_energy_eV": {"Cu 2p3/2": {"r²SCAN": 932.8, "RPBE": 932.81, "PBEsol": 932.81}}, "clean_face's_work_function_eV": {"r²SCAN": 4.85, "RPBE": 4.61, "PBEsol": 4.92}, "work_function_with_the_species_in_r²SCAN_eV": 5.22}, "lines": [{"line": "Ga 2p3/2", "atom": "Ga1", "which_is": "Ga in GaCl, bonded to Cl, and to 3 Cu of the surface", "atoms_like_it_with_itself": 1, "bond_lengths_ang": {"Cl": [2.12], "surface Cu": [2.39, 2.39, 2.41]}, "height_over_the_clean_face's_outermost_heavy_atom_ang": 1.9, "binding_energy_eV": {"r²SCAN": 1116.87, "RPBE": 1116.86, "PBEsol": 1116.84}, "shifts": [{"from": "free GaCl's Ga bonded to Cl", "eV": {"r²SCAN": -3.68, "RPBE": -3.72, "PBEsol": -3.54}, "initial-state_part_in_r²SCAN_eV": 0.57, "final-state_part_in_r²SCAN_eV": -4.25}], "in_r²SCAN": {"bader_charge_without_and_with_the_hole_e": [0.71, 0.58], "species'_gain_of_bader_electrons_with_the_hole": 1.09, "correction_for_the_hole's_images_already_included_eV": 0.0}}, {"line": "Cl 2p3/2", "atom": "Cl2", "which_is": "Cl in GaCl, bonded to Ga", "atoms_like_it_with_itself": 1, "bond_lengths_ang": {"Ga": [2.12]}, "height_over_the_clean_face's_outermost_heavy_atom_ang": 4.0, "binding_energy_eV": {"r²SCAN": 198.53, "RPBE": 198.61, "PBEsol": 198.56}, "shifts": [{"from": "free GaCl's Cl bonded to Ga", "eV": {"r²SCAN": -1.58, "RPBE": -1.68, "PBEsol": -1.55}, "initial-state_part_in_r²SCAN_eV": 0.68, "final-state_part_in_r²SCAN_eV": -2.26}], "in_r²SCAN": {"bader_charge_without_and_with_the_hole_e": [-0.55, 0.04], "species'_gain_of_bader_electrons_with_the_hole": 0.76, "correction_for_the_hole's_images_already_included_eV": -0.16}}, {"line": "Cu 2p3/2", "atom": "Cu3", "which_is": "surface Cu bonded to 9 Cu, and to Ga of the species", "atoms_like_it_with_itself": 3, "bond_lengths_ang": {"Cu": "2.48 to 2.57", "species Ga": [2.39]}, "height_over_the_clean_face's_outermost_heavy_atom_ang": 0.0, "binding_energy_eV": {"r²SCAN": 932.93, "RPBE": 932.94, "PBEsol": 932.93}, "shifts": [{"from": "the substrate's own line", "eV": {"r²SCAN": 0.13, "RPBE": 0.13, "PBEsol": 0.12}, "initial-state_part_in_r²SCAN_eV": 0.13, "final-state_part_in_r²SCAN_eV": 0.0}], "in_r²SCAN": {"bader_charge_without_and_with_the_hole_e": [-0.09, 0.4], "correction_for_the_hole's_images_already_included_eV": 0.0}}], "agreement_of_the_functionals": {"shifts_whose_sign_they_agree_on": 3, "shifts_whose_sign_they_disagree_on": 0, "their_mean_span": "0.11 eV, or 6% of the shifts' mean size"}, "clean_face's_top_atoms'_binding_energies_in_r²SCAN_eV": ["Cu bonded to 9 Cu, 0.0 Å deep: 932.48", "Cu bonded to 12 Cu, 2.0 Å deep: 932.77"], "structure": {"about": "In Å, with z along the outward normal. The atoms with lines are numbered, and the rest of the species and the slab's nearest atoms follow.", "cell_ang": [[10.07, 0.0, 0.0], [-5.035, 8.721, 0.0], [0.0, 0.0, 21.0]], "atoms": ["Ga1 0.00 0.00 0.00", "Cl2 -0.01 0.02 2.12", "Cu3 1.26 0.75 -1.89", "Cu -0.03 -1.47 -1.88", "Cu -1.30 0.75 -1.88", "Cu 2.50 1.46 -3.91", "Cu 3.76 0.74 -1.88", "Cu 2.50 2.92 -1.87", "Cu -0.02 1.46 -3.93", "Cu -0.02 2.92 -1.86", "Cu 1.24 -0.72 -3.93", "Cu 2.49 -1.44 -1.86", "Cu -2.54 -1.44 -1.86", "Cu 1.24 3.64 -3.91", "Cu 3.76 -0.72 -3.90", "Cu -1.27 -0.72 -3.93"]}, "run_times": ["the ground state of a slab in VASP, in PBEsol and then RPBE and then r²SCAN (66 atoms): 1,979 s on 16 vCPUs (AMD EPYC).", "a core hole of a slab in VASP, in PBEsol and then RPBE and then r²SCAN, 3 runs (66 atoms): 1,110 to 1,987 s each on 16 vCPUs (AMD EPYC)."]}